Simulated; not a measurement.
{"formula": "CsNiF3", "space_group": "R-3m", "property": "shifts of the vibrations at Γ with pressure", "method": {"name": "harmonic modes at Γ, from force constants by displacements in r²SCAN+U, in cells with 2% less and more volume, with the shape and atoms relaxed, in the same magnetic order", "program": "The DFT code, with our own scripts for the modes and their slopes", "known_error": "We haven't tested a magnet's slopes against measurement, but in 14 insulators without moments, half of 62 measured slopes, all under 10 cm⁻¹ per GPa, were met within 0.4."}, "notes": ["A Grüneisen parameter is −d ln ν/d ln V, and a slope is that times the frequency over the bulk modulus, both at zero pressure and 0 K.", "In our tests, two codes' Grüneisen parameters differed by up to 0.15 for lines above 170 cm⁻¹, and mostly by up to 0.4 for those from 90 to 150, and none under 90 was compared. For a line near 90 cm⁻¹ that pressure softens fast, they were −5.9 and −4.4.", "Polar modes are taken at their transverse frequencies.", "The remaining notes are on the crystal's structure and ground state.", "In our tests on five chlorides and bromides, the gap in r²SCAN with a U was up to 1.5 eV too narrow. We have tested no fluoride, whose gap may be several eV too narrow.", "r²SCAN+U can choose the wrong magnetic order, or give one to a crystal that really has none."], "structure": {"cell": {"a": 6.149, "c": 22.292}, "sites": [["Cs", "3a", 0, 0, 0], ["Cs", "6c", 0, 0, 0.2147], ["Ni", "3b", 0, 0, 0.5], ["Ni", "6c", 0, 0, 0.3793], ["F", "9e", 0.5, 0, 0], ["F", "18h", 0.1421, 0.8579, 0.5595]], "relaxed_in": "r²SCAN+U (U = 2.4 eV on Ni)", "starting_structure": "a calculated one from the Materials Project"}, "values": {"highest_mode_slope_cm-1_per_GPa": 14.0, "highest_mode_gruneisen_parameter": 1.5, "least_gruneisen_parameter_of_modes_from_50_cm-1": 0.04, "modes": [{"frequency_cm-1": 67, "symmetry": "A2u", "allowed_in": "infrared", "gruneisen_parameter": 2.7, "slope_cm-1_per_GPa": 3.7, "kinetic_energy_and_motion": "Cs 92%"}, {"frequency_cm-1": 70, "symmetry": "A1g", "allowed_in": "Raman", "gruneisen_parameter": 2.2, "slope_cm-1_per_GPa": 3.2, "kinetic_energy_and_motion": "Cs 100%"}, {"frequency_cm-1": 71, "symmetry": "Eu", "allowed_in": "infrared", "gruneisen_parameter": 1.8, "slope_cm-1_per_GPa": 2.6, "kinetic_energy_and_motion": "Cs 86%"}, {"frequency_cm-1": 76, "symmetry": "Eg", "allowed_in": "Raman", "gruneisen_parameter": 2.1, "slope_cm-1_per_GPa": 3.2, "kinetic_energy_and_motion": "Cs 97%"}, {"frequency_cm-1": 82, "symmetry": "A2u", "allowed_in": "infrared", "gruneisen_parameter": 2.7, "slope_cm-1_per_GPa": 4.4, "kinetic_energy_and_motion": "Cs 55%, Ni 25%, F 21%"}, {"frequency_cm-1": 107, "symmetry": "Eu", "allowed_in": "infrared", "gruneisen_parameter": 2.5, "slope_cm-1_per_GPa": 5.5, "kinetic_energy_and_motion": "Cs 46%, Ni 29%, F 25%"}, {"frequency_cm-1": 115, "symmetry": "Eu", "allowed_in": "infrared", "gruneisen_parameter": 1.0, "slope_cm-1_per_GPa": 2.4, "kinetic_energy_and_motion": "F 57%, Ni 30%"}, {"frequency_cm-1": 144, "symmetry": "A2g", "allowed_in": "neither Raman nor infrared", "gruneisen_parameter": 2.2, "slope_cm-1_per_GPa": 6.4, "kinetic_energy_and_motion": "F 100%"}, {"frequency_cm-1": 150, "symmetry": "A1u", "allowed_in": "neither Raman nor infrared", "gruneisen_parameter": 1.7, "slope_cm-1_per_GPa": 5.0, "kinetic_energy_and_motion": "F 100%"}, {"frequency_cm-1": 164, "symmetry": "Eg", "allowed_in": "Raman", "gruneisen_parameter": 1.8, "slope_cm-1_per_GPa": 5.8, "kinetic_energy_and_motion": "F 57%, Ni 40%"}, {"frequency_cm-1": 183, "symmetry": "Eu", "allowed_in": "infrared", "gruneisen_parameter": 0.55, "slope_cm-1_per_GPa": 2.0, "kinetic_energy_and_motion": "F 69%, Ni 31%"}, {"frequency_cm-1": 200, "symmetry": "A1u", "allowed_in": "neither Raman nor infrared", "gruneisen_parameter": 1.16, "slope_cm-1_per_GPa": 4.7, "kinetic_energy_and_motion": "F 100%"}, {"frequency_cm-1": 211, "symmetry": "A2u", "allowed_in": "infrared", "gruneisen_parameter": 0.4, "slope_cm-1_per_GPa": 1.7, "kinetic_energy_and_motion": "F 85%, Ni 15%"}, {"frequency_cm-1": 220, "symmetry": "Eu", "allowed_in": "infrared", "gruneisen_parameter": 0.68, "slope_cm-1_per_GPa": 3.0, "kinetic_energy_and_motion": "F 81%, Ni 18%"}, {"frequency_cm-1": 223, "symmetry": "A1g", "allowed_in": "Raman", "gruneisen_parameter": 0.82, "slope_cm-1_per_GPa": 3.7, "kinetic_energy_and_motion": "Ni 75%, F 25%"}, {"frequency_cm-1": 256, "symmetry": "Eg", "allowed_in": "Raman", "gruneisen_parameter": 0.54, "slope_cm-1_per_GPa": 2.8, "kinetic_energy_and_motion": "F 75%, Ni 24%"}, {"frequency_cm-1": 262, "symmetry": "Eu", "allowed_in": "infrared", "gruneisen_parameter": 0.7, "slope_cm-1_per_GPa": 3.7, "kinetic_energy_and_motion": "F 85%, Ni 15%"}, {"frequency_cm-1": 266, "symmetry": "Eg", "allowed_in": "Raman", "gruneisen_parameter": 1.17, "slope_cm-1_per_GPa": 6.3, "kinetic_energy_and_motion": "F 80%, Ni 20%; stretches Ni–F"}, {"frequency_cm-1": 266, "symmetry": "A2u", "allowed_in": "infrared", "gruneisen_parameter": 0.04, "slope_cm-1_per_GPa": 0.2, "kinetic_energy_and_motion": "Ni 60%, F 40%"}, {"frequency_cm-1": 276, "symmetry": "Eu", "allowed_in": "infrared", "gruneisen_parameter": 1.12, "slope_cm-1_per_GPa": 6.2, "kinetic_energy_and_motion": "F 95%; stretches Ni–F"}, {"frequency_cm-1": 328, "symmetry": "A2u", "allowed_in": "infrared", "gruneisen_parameter": 1.29, "slope_cm-1_per_GPa": 8.5, "kinetic_energy_and_motion": "F 65%, Ni 35%; stretches Ni–F"}, {"frequency_cm-1": 344, "symmetry": "Eg", "allowed_in": "Raman", "gruneisen_parameter": 0.63, "slope_cm-1_per_GPa": 4.4, "kinetic_energy_and_motion": "F 85%; stretches Ni–F"}, {"frequency_cm-1": 351, "symmetry": "Eu", "allowed_in": "infrared", "gruneisen_parameter": 2.59, "slope_cm-1_per_GPa": 18.4, "kinetic_energy_and_motion": "F 88%; stretches Ni–F"}, {"frequency_cm-1": 386, "symmetry": "Eu", "allowed_in": "infrared", "gruneisen_parameter": 0.71, "slope_cm-1_per_GPa": 5.5, "kinetic_energy_and_motion": "F 69%, Ni 31%; stretches Ni–F"}, {"frequency_cm-1": 396, "symmetry": "A1g", "allowed_in": "Raman", "gruneisen_parameter": 0.51, "slope_cm-1_per_GPa": 4.0, "kinetic_energy_and_motion": "F 76%, Ni 24%; stretches Ni–F"}, {"frequency_cm-1": 438, "symmetry": "A1g", "allowed_in": "Raman", "gruneisen_parameter": 0.38, "slope_cm-1_per_GPa": 3.4, "kinetic_energy_and_motion": "F 99%; stretches Ni–F"}, {"frequency_cm-1": 439, "symmetry": "A2u", "allowed_in": "infrared", "gruneisen_parameter": 0.54, "slope_cm-1_per_GPa": 4.8, "kinetic_energy_and_motion": "F 78%, Ni 22%; stretches Ni–F"}, {"frequency_cm-1": 461, "symmetry": "A2u", "allowed_in": "infrared", "gruneisen_parameter": 1.5, "slope_cm-1_per_GPa": 14.0, "kinetic_energy_and_motion": "F 86%; stretches Ni–F"}], "bulk_modulus_GPa": 50, "percent_change_of_axes_for_1_percent_of_volume": {"a": 0.38, "c": 0.24}}, "ground_state": {"method": "r²SCAN+U", "program": "dft", "energy_above_hull_meV_per_atom": 0, "magnetic_order": "antiferromagnetic"}, "notes_on_the_results": {"notes": ["A separate calculation of its harmonic spectrum, by frozen waves, found no imaginary mode at its own wavevectors."]}, "run_times": {"this_property": ["r²SCAN+U relaxation in a fixed cell, 5 runs (30 atoms, 100 k-points, spin-polarised): from 30 s (2 steps) to 47 s (4 steps) on 16 vCPUs (AMD EPYC), summing to 3.2 min.", "r²SCAN+U finite-difference Γ-point phonons with their ground state, 3 runs (30 atoms, 25 k-points, spin-polarised): 4.4 to 7.1 min each on 16 vCPUs (Intel Xeon), summing to 18 min.", "Together these used 5.6 vCPU-hours."]}}